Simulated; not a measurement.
{"material": "amorphous Ti₀.₈Ta₀.₂O₂.₁ on Si", "family": "amorphous insulators on silicon, germanium and other cubic channels", "design": {"channel": "Si", "host": "Ti", "guest": "Ta", "share": 0.2, "nitrogen": 0}, "what": "one periodic stack of amorphous Ti₀.₈Ta₀.₂O₂.₁ and Si(001), with two interfaces", "formula": "Ta8Ti32O100Si88", "method": "A stack is periodic, with two abrupt interfaces on Si(001), and has no native oxide, interlayer, hydrogen or fixed charge. The insulator has just enough extra anions to take the electrons of the faces' cut bonds. The insulator was melted and quenched between the faces by the learned potential PET-MAD, with every mass set to 25 u, under restraints that keep the channel whole, its back bonds free of anions, the anions apart and the film unpolarised. Then r²SCAN relaxed it for up to about eight steps at one k-point, with the channel's inner planes held, and lined up the two sides by the potentials at their atoms. The insulator's edges are medians over 6 cells of the glass alone, which PET-MAD quenched and r²SCAN relaxed. They are from PBE0 with 1/ε∞ of exact exchange, in one snapshot of PET-MAD's zero-point and 300 K vibrations. The channel's edges are HSE06's at r²SCAN's lattice, with the valence edge raised as spin–orbit coupling raises r²SCAN's. The code is our DFT code, but for the channel's lattice and spin–orbit shift and the glass's ε∞, which are VASP's.", "check_against_measurements": {"summary": "This method failed its check, against internal photoemission from one group on 12 channels and photoemission from seven groups on silicon. Between channels, a change in the insulator's conduction edge over the channel's valence edge was 0.68 eV off (root mean square), where 0.5 was allowed and predicting no change gives 0.70. A change of insulator was 0.69 eV off for electrons, against 0.64, and 0.87 for holes, against 0.92. Without silica, both were about twice as far off as predicting no change. Against internal photoemission, the conduction edges of insulators other than silica lay 0.5 eV too low on silicon, on average, and 0.5 eV too high on germanium. Barriers for holes were 0.7 eV too high on average, and Al₂O₃'s and HfO₂'s on silicon 0.9 to 2.3 eV too high. Nine of the alloy channels weren't compared, SiGe among them. The channel's gap, which the barrier for electrons subtracts, is unchecked, as are the density, the permittivity and the bonds.", "properties": {}}, "caveats": ["The potential feels no long-range field, and it sets where the ions near the interface end up, and so the interface's dipole. Melting eight pairs again in r²SCAN moved their mean barriers by up to 0.7 eV, and the standard errors leave that out.", "A stack has a gap if r²SCAN gives it over 0.3 eV at its one k-point. The others are averaged in, and the mean is unsound if they are the majority.", "By our own rule, a cell is partly crystallised if its cations' strongest Bragg peak is over half a perfect crystal's. Glassy ones have 0.15 to 0.4 of it, and some lie between.", "The hybrid's gaps of these glasses can miss those of real films by about 2 eV either way. Silica's is 9.9 eV against a measured 8.9 (Afanas'ev and Stesmans, 2000)."], "against_photoemission": "This very pair wasn't compared. In the check's TiO₂ on Si, the barrier for holes is 1.13 eV above one group's measured value. This design may miss by another amount.", "this_stack": {"electron_barrier_ev": -0.093, "hole_barrier_ev": 3.841, "r2scan_gap_at_one_k_point_ev": 0.135}, "mean_of_all_stacks": {"electron_barrier_ev": 0.343, "hole_barrier_ev": 3.406, "percent_with_a_gap": 50.0}, "partly_crystallised": false, "strongest_bragg_peak_of_the_cations": 0.223, "mean_atom_of_the_channel_faces": {"bonds_to_insulator_anions": 2.062, "bonds_to_insulator_cations": 0.0, "bonds_along_the_face": 0.0, "share_with_under_four_bonds": 0.0}, "largest_force_left_ev_angstrom": 0.13, "quench_ps": 13.8, "structure_from_learned_potential": {"lattice_angstrom": [[10.88, 0.0, 0.0], [0.0, 10.88, 0.0], [0.0, 0.0, 33.003]], "sites_fractional": [["Si", 0.0094, 0.0305, 0.4099], ["Si", 0.2282, 0.2186, 0.406], ["Si", 0.0217, 0.5166, 0.4076], ["Si", 0.2223, 0.7269, 0.4053], ["Si", 0.5176, 0.9978, 0.4154], ["Si", 0.7133, 0.2209, 0.4183], ["Si", 0.5078, 0.5222, 0.4171], ["Si", 0.7277, 0.7198, 0.4115], ["Si", 0.1251, 0.3698, 0.3683], ["Si", 0.3756, 0.1063, 0.3712], ["Si", 0.1121, 0.8768, 0.3702], ["Si", 0.3733, 0.62, 0.3697], ["Si", 0.6128, 0.3704, 0.3765], ["Si", 0.8642, 0.1345, 0.3716], ["Si", 0.6271, 0.8684, 0.3711], ["Si", 0.8694, 0.6168, 0.3699], ["Si", 0.994, 0.2499, 0.329], ["Si", 0.2461, 0.993, 0.3291], ["Si", 0.9923, 0.7472, 0.3294], ["Si", 0.2505, 0.4963, 0.3286], ["Si", 0.4951, 0.246, 0.3317], ["Si", 0.7495, 0.9985, 0.3304], ["Si", 0.4983, 0.7489, 0.3297], ["Si", 0.7421, 0.4896, 0.3312], ["Si", 0.125, 0.125, 0.2884], ["Si", 0.375, 0.375, 0.2884], ["Si", 0.125, 0.625, 0.2884], ["Si", 0.375, 0.875, 0.2884], ["Si", 0.625, 0.125, 0.2884], ["Si", 0.875, 0.375, 0.2884], ["Si", 0.625, 0.625, 0.2884], ["Si", 0.875, 0.875, 0.2884], ["Si", 0.0, 0.0, 0.2472], ["Si", 0.25, 0.25, 0.2472], ["Si", 0.0, 0.5, 0.2472], ["Si", 0.25, 0.75, 0.2472], ["Si", 0.5, 0.0, 0.2472], ["Si", 0.75, 0.25, 0.2472], ["Si", 0.5, 0.5, 0.2472], ["Si", 0.75, 0.75, 0.2472], ["Si", 0.125, 0.375, 0.206], ["Si", 0.375, 0.125, 0.206], ["Si", 0.125, 0.875, 0.206], ["Si", 0.375, 0.625, 0.206], ["Si", 0.625, 0.375, 0.206], ["Si", 0.875, 0.125, 0.206], ["Si", 0.625, 0.875, 0.206], ["Si", 0.875, 0.625, 0.206], ["Si", 0.0, 0.25, 0.1648], ["Si", 0.25, 0.0, 0.1648], ["Si", 0.0, 0.75, 0.1648], ["Si", 0.25, 0.5, 0.1648], ["Si", 0.5, 0.25, 0.1648], ["Si", 0.75, 0.0, 0.1648], ["Si", 0.5, 0.75, 0.1648], ["Si", 0.75, 0.5, 0.1648], ["Si", 0.125, 0.125, 0.1236], ["Si", 0.375, 0.375, 0.1236], ["Si", 0.125, 0.625, 0.1236], ["Si", 0.375, 0.875, 0.1236], ["Si", 0.625, 0.125, 0.1236], ["Si", 0.875, 0.375, 0.1236], ["Si", 0.625, 0.625, 0.1236], ["Si", 0.875, 0.875, 0.1236], ["Si", 0.0014, 0.002, 0.0817], ["Si", 0.2461, 0.255, 0.0794], ["Si", 0.9972, 0.5026, 0.0821], ["Si", 0.2483, 0.7512, 0.0823], ["Si", 0.5002, 0.0044, 0.0799], ["Si", 0.749, 0.2498, 0.0828], ["Si", 0.4961, 0.5044, 0.0807], ["Si", 0.7441, 0.7537, 0.081], ["Si", 0.1194, 0.3867, 0.0373], ["Si", 0.3719, 0.1292, 0.0377], ["Si", 0.1179, 0.8679, 0.0413], ["Si", 0.3696, 0.6307, 0.038], ["Si", 0.6284, 0.3791, 0.0424], ["Si", 0.8737, 0.1287, 0.0406], ["Si", 0.6279, 0.8821, 0.0362], ["Si", 0.8685, 0.6254, 0.0414], ["Si", 0.9607, 0.286, 0.0003], ["Si", 0.2539, 0.9805, 0.9997], ["Si", 0.9862, 0.7354, 0.9947], ["Si", 0.214, 0.5423, 0.9945], ["Si", 0.5131, 0.2546, 0.9999], ["Si", 0.7973, 0.9713, 0.9968], ["Si", 0.4682, 0.7845, 0.9979], ["Si", 0.7566, 0.4921, 0.9974], ["O", 0.1428, 0.2668, 0.7417], ["Ti", 0.1138, 0.4389, 0.8592], ["O", 0.3698, 0.3577, 0.7666], ["O", 0.2449, 0.0831, 0.6821], ["Ti", 0.2224, 0.0525, 0.8278], ["Ti", 0.634, 0.9988, 0.5596], ["O", 0.8289, 0.6336, 0.7249], ["O", 0.8282, 0.1047, 0.6693], ["O", 0.2261, 0.8036, 0.7517], ["Ti", 0.1907, 0.6514, 0.7836], ["O", 0.9117, 0.1398, 0.7462], ["O", 0.4531, 0.4889, 0.4618], ["O", 0.7638, 0.738, 0.8083], ["O", 0.6468, 0.0331, 0.8848], ["O", 0.9185, 0.7939, 0.8723], ["O", 0.2009, 0.4438, 0.5033], ["Ti", 0.6031, 0.6431, 0.9185], ["Ti", 0.3645, 0.1046, 0.5549], ["O", 0.7909, 0.7721, 0.4525], ["O", 0.3994, 0.2496, 0.5982], ["O", 0.0712, 0.7758, 0.5959], ["O", 0.35, 0.9657, 0.5241], ["O", 0.623, 0.2828, 0.6364], ["Ti", 0.6155, 0.1813, 0.9116], ["Ti", 0.2541, 0.3779, 0.7262], ["O", 0.4755, 0.924, 0.4556], ["Ti", 0.4229, 0.3116, 0.8174], ["O", 0.8596, 0.3882, 0.9844], ["O", 0.0562, 0.9432, 0.8201], ["O", 0.9658, 0.8628, 0.5194], ["O", 0.2529, 0.4959, 0.9488], ["O", 0.9131, 0.2888, 0.6146], ["O", 0.1253, 0.5305, 0.6094], ["Ti", 0.048, 0.3974, 0.6322], ["Ti", 0.7692, 0.3477, 0.5126], ["O", 0.5154, 0.7287, 0.9547], ["O", 0.7776, 0.0092, 0.9492], ["O", 0.4516, 0.3647, 0.9722], ["O", 0.0865, 0.1571, 0.8084], ["O", 0.0376, 0.9511, 0.7], ["O", 0.5623, 0.8394, 0.7554], ["Ti", 0.5342, 0.5296, 0.5171], ["Ti", 0.6501, 0.6041, 0.8269], ["O", 0.2878, 0.7842, 0.4445], ["Ti", 0.3865, 0.8689, 0.6157], ["O", 0.3741, 0.3114, 0.6824], ["O", 0.5212, 0.8921, 0.5813], ["O", 0.4826, 0.264, 0.895], ["O", 0.4751, 0.3562, 0.5215], ["Ta", 0.7876, 0.9372, 0.8961], ["O", 0.714, 0.952, 0.5135], ["O", 0.7277, 0.2842, 0.8875], ["Ta", 0.7337, 0.7622, 0.7517], ["Ti", 0.001, 0.5416, 0.7012], ["O", 0.1931, 0.0524, 0.8794], ["O", 0.3112, 0.4051, 0.8618], ["Ti", 0.7481, 0.4827, 0.747], ["O", 0.7229, 0.9026, 0.7069], ["O", 0.9295, 0.9924, 0.4493], ["O", 0.0827, 0.2887, 0.8816], ["O", 0.1176, 0.6536, 0.9881], ["Ti", 0.2872, 0.1864, 0.6401], ["O", 0.1551, 0.2583, 0.6243], ["O", 0.9111, 0.4092, 0.7419], ["O", 0.5077, 0.4823, 0.8237], ["O", 0.3322, 0.9254, 0.8164], ["O", 0.6354, 0.6104, 0.7632], ["Ti", 0.3928, 0.5787, 0.8478], ["Ti", 0.1639, 0.6877, 0.6295], ["O", 0.9206, 0.4901, 0.6588], ["O", 0.6163, 0.1078, 0.426], ["O", 0.6433, 0.3888, 0.7167], ["O", 0.9047, 0.8687, 0.9926], ["Ti", 0.9414, 0.8229, 0.8149], ["O", 0.3112, 0.0318, 0.6051], ["O", 0.4613, 0.5387, 0.9035], ["Ti", 0.073, 0.755, 0.5409], ["O", 0.9488, 0.0579, 0.8944], ["O", 0.9757, 0.4605, 0.4504], ["O", 0.8252, 0.9735, 0.8354], ["O", 0.5839, 0.2492, 0.8132], ["O", 0.8738, 0.8758, 0.7599], ["O", 0.1208, 0.1249, 0.4228], ["O", 0.3642, 0.8863, 0.9848], ["Ti", 0.212, 0.9315, 0.7026], ["O", 0.4801, 0.6957, 0.5098], ["O", 0.9308, 0.6873, 0.9492], ["O", 0.7149, 0.7864, 0.9096], ["Ti", 0.5387, 0.3267, 0.5761], ["Ti", 0.3804, 0.8345, 0.7757], ["Ta", 0.3723, 0.8212, 0.4933], ["Ti", 0.0355, 0.4678, 0.5023], ["O", 0.1219, 0.6236, 0.4195], ["O", 0.3217, 0.725, 0.6031], ["O", 0.2514, 0.8418, 0.6609], ["O", 0.1888, 0.5297, 0.7462], ["O", 0.3821, 0.9574, 0.7306], ["O", 0.6179, 0.6241, 0.4239], ["O", 0.4992, 0.886, 0.6606], ["O", 0.0298, 0.6987, 0.7936], ["Ti", 0.5468, 0.2879, 0.686], ["O", 0.1804, 0.0371, 0.961], ["O", 0.5402, 0.493, 0.5733], ["O", 0.7039, 0.2915, 0.5598], ["O", 0.1232, 0.4206, 0.6833], ["O", 0.0543, 0.4073, 0.8095], ["O", 0.594, 0.1759, 0.9668], ["Ti", 0.9537, 0.0803, 0.8403], ["O", 0.6915, 0.4973, 0.5051], ["O", 0.2245, 0.7623, 0.5193], ["O", 0.3716, 0.6754, 0.7944], ["O", 0.5337, 0.6923, 0.8544], ["Ta", 0.8841, 0.008, 0.7131], ["Ta", 0.5437, 0.956, 0.7079], ["Ti", 0.7257, 0.3061, 0.8333], ["O", 0.2594, 0.253, 0.9324], ["O", 0.8662, 0.225, 0.8171], ["Ta", 0.1208, 0.1568, 0.9219], ["O", 0.748, 0.4511, 0.8034], ["O", 0.2779, 0.2077, 0.523], ["O", 0.3048, 0.2827, 0.4421], ["O", 0.9971, 0.5382, 0.8821], ["Ta", 0.3693, 0.387, 0.9225], ["O", 0.9299, 0.3583, 0.5246], ["O", 0.0034, 0.6123, 0.5249], ["Ti", 0.8848, 0.6482, 0.8997], ["Ti", 0.8444, 0.8967, 0.4849], ["O", 0.0804, 0.6707, 0.6795], ["O", 0.565, 0.127, 0.7029], ["Ti", 0.3246, 0.3394, 0.4931], ["O", 0.6942, 0.5516, 0.9561], ["Ta", 0.0004, 0.2799, 0.7741], ["O", 0.7329, 0.575, 0.875], ["O", 0.7534, 0.2672, 0.4632], ["O", 0.7471, 0.0607, 0.5935], ["Ti", 0.7832, 0.1986, 0.6234], ["O", 0.0061, 0.2211, 0.9591], ["O", 0.2145, 0.5914, 0.8379], ["O", 0.3347, 0.1745, 0.8203], ["O", 0.5315, 0.1284, 0.5478]]}, "structure_after_r2scan": {"lattice_angstrom": [[10.88, 0.0, 0.0], [0.0, 10.88, 0.0], [0.0, 0.0, 33.003]], "sites_fractional": [["Si", 0.016, 0.0318, 0.4102], ["Si", 0.2319, 0.2195, 0.4058], ["Si", 0.0242, 0.522, 0.4087], ["Si", 0.2268, 0.7279, 0.4061], ["Si", 0.5209, 0.0068, 0.4143], ["Si", 0.7187, 0.2242, 0.4176], ["Si", 0.5116, 0.5255, 0.4155], ["Si", 0.7295, 0.7229, 0.4122], ["Si", 0.1265, 0.3729, 0.3698], ["Si", 0.3778, 0.1097, 0.3704], ["Si", 0.1165, 0.8776, 0.3712], ["Si", 0.3748, 0.6222, 0.3695], ["Si", 0.6172, 0.3726, 0.3764], ["Si", 0.8681, 0.1338, 0.3723], ["Si", 0.629, 0.8718, 0.372], ["Si", 0.8715, 0.6199, 0.3708], ["Si", 0.9962, 0.2516, 0.3295], ["Si", 0.2476, 0.9942, 0.329], ["Si", 0.9949, 0.7493, 0.3298], ["Si", 0.2511, 0.4973, 0.3286], ["Si", 0.4979, 0.2485, 0.3312], ["Si", 0.7514, 0.9999, 0.3304], ["Si", 0.5005, 0.7512, 0.3298], ["Si", 0.745, 0.4925, 0.3311], ["Si", 0.125, 0.125, 0.2884], ["Si", 0.375, 0.375, 0.2884], ["Si", 0.125, 0.625, 0.2884], ["Si", 0.375, 0.875, 0.2884], ["Si", 0.625, 0.125, 0.2884], ["Si", 0.875, 0.375, 0.2884], ["Si", 0.625, 0.625, 0.2884], ["Si", 0.875, 0.875, 0.2884], ["Si", 0.0, 0.0, 0.2472], ["Si", 0.25, 0.25, 0.2472], ["Si", 0.0, 0.5, 0.2472], ["Si", 0.25, 0.75, 0.2472], ["Si", 0.5, 0.0, 0.2472], ["Si", 0.75, 0.25, 0.2472], ["Si", 0.5, 0.5, 0.2472], ["Si", 0.75, 0.75, 0.2472], ["Si", 0.125, 0.375, 0.206], ["Si", 0.375, 0.125, 0.206], ["Si", 0.125, 0.875, 0.206], ["Si", 0.375, 0.625, 0.206], ["Si", 0.625, 0.375, 0.206], ["Si", 0.875, 0.125, 0.206], ["Si", 0.625, 0.875, 0.206], ["Si", 0.875, 0.625, 0.206], ["Si", 0.0, 0.25, 0.1648], ["Si", 0.25, 0.0, 0.1648], ["Si", 0.0, 0.75, 0.1648], ["Si", 0.25, 0.5, 0.1648], ["Si", 0.5, 0.25, 0.1648], ["Si", 0.75, 0.0, 0.1648], ["Si", 0.5, 0.75, 0.1648], ["Si", 0.75, 0.5, 0.1648], ["Si", 0.125, 0.125, 0.1236], ["Si", 0.375, 0.375, 0.1236], ["Si", 0.125, 0.625, 0.1236], ["Si", 0.375, 0.875, 0.1236], ["Si", 0.625, 0.125, 0.1236], ["Si", 0.875, 0.375, 0.1236], ["Si", 0.625, 0.625, 0.1236], ["Si", 0.875, 0.875, 0.1236], ["Si", 0.0034, 0.0004, 0.0824], ["Si", 0.2487, 0.2533, 0.0804], ["Si", 0.999, 0.5009, 0.0833], ["Si", 0.2521, 0.7478, 0.0827], ["Si", 0.5019, 0.0033, 0.0807], ["Si", 0.753, 0.2466, 0.0839], ["Si", 0.4988, 0.5014, 0.0815], ["Si", 0.7455, 0.7527, 0.0817], ["Si", 0.124, 0.3853, 0.0393], ["Si", 0.3748, 0.1282, 0.0386], ["Si", 0.121, 0.8661, 0.0425], ["Si", 0.3755, 0.6264, 0.0385], ["Si", 0.6327, 0.3752, 0.0444], ["Si", 0.8785, 0.1276, 0.0413], ["Si", 0.6304, 0.8822, 0.0372], ["Si", 0.8712, 0.6238, 0.0434], ["Si", 0.9673, 0.2868, 0.0031], ["Si", 0.2602, 0.9767, 0.0033], ["Si", 0.9952, 0.736, 1.0], ["Si", 0.2189, 0.5378, 0.9974], ["Si", 0.5218, 0.2483, 0.0024], ["Si", 0.8008, 0.9703, 0.9993], ["Si", 0.4731, 0.783, 0.0002], ["Si", 0.7623, 0.4882, 0.0014], ["O", 0.1776, 0.267, 0.7466], ["Ti", 0.1398, 0.4397, 0.8635], ["O", 0.3965, 0.3612, 0.7746], ["O", 0.287, 0.0884, 0.686], ["Ti", 0.2504, 0.0464, 0.8326], ["Ti", 0.6644, 0.0169, 0.561], ["O", 0.8677, 0.6309, 0.732], ["O", 0.8705, 0.091, 0.6737], ["O", 0.2595, 0.801, 0.7571], ["Ti", 0.2233, 0.6524, 0.7889], ["O", 0.9438, 0.1334, 0.752], ["O", 0.4572, 0.4894, 0.461], ["O", 0.7962, 0.7351, 0.8144], ["O", 0.6628, 0.0292, 0.8861], ["O", 0.9427, 0.7988, 0.8785], ["O", 0.2164, 0.4439, 0.5019], ["Ti", 0.6165, 0.6451, 0.9228], ["Ti", 0.3913, 0.1086, 0.5563], ["O", 0.7935, 0.774, 0.454], ["O", 0.4415, 0.2638, 0.6039], ["O", 0.0999, 0.7778, 0.5994], ["O", 0.3795, 0.9662, 0.5295], ["O", 0.6751, 0.2757, 0.6478], ["Ti", 0.6289, 0.1757, 0.9136], ["Ti", 0.2933, 0.3783, 0.7328], ["O", 0.4745, 0.9374, 0.4556], ["Ti", 0.4534, 0.3034, 0.8265], ["O", 0.8645, 0.3857, 0.9864], ["O", 0.0863, 0.9409, 0.8268], ["O", 0.9669, 0.8574, 0.5237], ["O", 0.2611, 0.489, 0.9514], ["O", 0.9508, 0.2924, 0.622], ["O", 0.1671, 0.5352, 0.614], ["Ti", 0.0875, 0.4037, 0.637], ["Ti", 0.7884, 0.3596, 0.5094], ["O", 0.5259, 0.7342, 0.9564], ["O", 0.7922, 0.0156, 0.951], ["O", 0.4676, 0.3624, 0.9743], ["O", 0.1168, 0.1535, 0.8128], ["O", 0.0783, 0.9498, 0.7074], ["O", 0.5958, 0.836, 0.7605], ["Ti", 0.5517, 0.5392, 0.5131], ["Ti", 0.6782, 0.5994, 0.8321], ["O", 0.298, 0.7777, 0.4458], ["Ti", 0.4247, 0.8808, 0.6183], ["O", 0.415, 0.3119, 0.6892], ["O", 0.5611, 0.9078, 0.5859], ["O", 0.5009, 0.2643, 0.8946], ["O", 0.4991, 0.3632, 0.5181], ["Ta", 0.8043, 0.9367, 0.8997], ["O", 0.7311, 0.9663, 0.5139], ["O", 0.7498, 0.2769, 0.8926], ["Ta", 0.7673, 0.7578, 0.7574], ["Ti", 0.0472, 0.5483, 0.7056], ["O", 0.224, 0.0552, 0.8837], ["O", 0.3328, 0.4011, 0.8651], ["Ti", 0.7865, 0.4799, 0.7532], ["O", 0.7591, 0.896, 0.7126], ["O", 0.9431, 0.9909, 0.4514], ["O", 0.1076, 0.2927, 0.8857], ["O", 0.1242, 0.6492, 0.9906], ["Ti", 0.3314, 0.1973, 0.6437], ["O", 0.1974, 0.2655, 0.6284], ["O", 0.9429, 0.4017, 0.7461], ["O", 0.5411, 0.4767, 0.8308], ["O", 0.3633, 0.9196, 0.8221], ["O", 0.6693, 0.6088, 0.7688], ["Ti", 0.4212, 0.5748, 0.853], ["Ti", 0.2022, 0.6962, 0.631], ["O", 0.9631, 0.4989, 0.6636], ["O", 0.6182, 0.1154, 0.4277], ["O", 0.6772, 0.3853, 0.7257], ["O", 0.9027, 0.8636, 0.9943], ["Ti", 0.9706, 0.821, 0.8214], ["O", 0.3505, 0.0424, 0.6094], ["O", 0.4743, 0.5386, 0.9082], ["Ti", 0.086, 0.7604, 0.5437], ["O", 0.9765, 0.0629, 0.8983], ["O", 0.9763, 0.4715, 0.4527], ["O", 0.8517, 0.9751, 0.8396], ["O", 0.6155, 0.2444, 0.8183], ["O", 0.9077, 0.873, 0.7664], ["O", 0.1261, 0.1268, 0.4244], ["O", 0.3672, 0.8822, 0.9867], ["Ti", 0.2539, 0.9393, 0.7057], ["O", 0.491, 0.7043, 0.5082], ["O", 0.9398, 0.6817, 0.9535], ["O", 0.7323, 0.7884, 0.9133], ["Ti", 0.5589, 0.3397, 0.5702], ["Ti", 0.4126, 0.832, 0.7807], ["Ta", 0.3838, 0.8287, 0.4925], ["Ti", 0.0511, 0.4725, 0.5023], ["O", 0.1256, 0.627, 0.4222], ["O", 0.3573, 0.7372, 0.605], ["O", 0.2874, 0.8499, 0.6634], ["O", 0.2163, 0.5307, 0.7514], ["O", 0.4172, 0.9524, 0.7351], ["O", 0.6188, 0.6285, 0.4259], ["O", 0.5348, 0.8902, 0.6646], ["O", 0.0624, 0.6984, 0.801], ["Ti", 0.5878, 0.2841, 0.6936], ["O", 0.1848, 0.0321, 0.9644], ["O", 0.5567, 0.5077, 0.5688], ["O", 0.7223, 0.3117, 0.5575], ["O", 0.1625, 0.4232, 0.688], ["O", 0.0829, 0.4066, 0.8133], ["O", 0.6006, 0.169, 0.9683], ["Ti", 0.9806, 0.0801, 0.8441], ["O", 0.7102, 0.5094, 0.5019], ["O", 0.2326, 0.7829, 0.5207], ["O", 0.4043, 0.6719, 0.7991], ["O", 0.5604, 0.6888, 0.8598], ["Ta", 0.9227, 1.0, 0.7194], ["Ta", 0.5811, 0.9528, 0.713], ["Ti", 0.7548, 0.3033, 0.8388], ["O", 0.2804, 0.244, 0.9372], ["O", 0.8977, 0.2266, 0.8219], ["Ta", 0.1348, 0.1534, 0.9262], ["O", 0.7818, 0.4507, 0.8095], ["O", 0.3083, 0.2177, 0.5264], ["O", 0.3131, 0.276, 0.443], ["O", 0.0254, 0.5422, 0.8862], ["Ta", 0.3796, 0.383, 0.9265], ["O", 0.9489, 0.3628, 0.5249], ["O", 0.0286, 0.6109, 0.5304], ["Ti", 0.9081, 0.6474, 0.9035], ["Ti", 0.8556, 0.896, 0.4855], ["O", 0.1251, 0.6747, 0.6831], ["O", 0.6033, 0.1231, 0.712], ["Ti", 0.343, 0.3453, 0.4906], ["O", 0.6975, 0.5509, 0.9609], ["Ta", 0.0344, 0.2781, 0.7783], ["O", 0.7579, 0.5718, 0.8803], ["O", 0.7645, 0.2722, 0.4624], ["O", 0.7801, 0.0802, 0.5941], ["Ti", 0.8254, 0.1952, 0.6316], ["O", 0.024, 0.2282, 0.9618], ["O", 0.2456, 0.5925, 0.8429], ["O", 0.3652, 0.1685, 0.8235], ["O", 0.5561, 0.1415, 0.5489]]}, "definitions": "The barrier for holes is the channel's valence edge less the insulator's, and that for electrons is the insulator's conduction edge less the channel's. By our own rule, the glass's valence edge passes over one filled level for every 20 anions, which in oxides usually puts it 0.2 to 0.7 eV under the highest, and with nitrogen can put it further. Its conduction edge passes over up to as many empty levels that are spread over fewer than ten atoms.", "run_times": ["r²SCAN and HSE06 on the channel's crystal in our DFT code (8 atoms): 26 s on 16 vCPUs (Intel Xeon).", "melt, quench and vibrations of the glass with PET-MAD, 6 runs (93 atoms): 1,829 to 2,070 s each on 4 vCPUs (AMD EPYC).", "r²SCAN relaxation of the glass in our DFT code, 6 runs (93 atoms): 192 to 493 s each on 16 vCPUs (AMD EPYC, Intel Xeon).", "levels of the glass in our DFT code, once with HSE06 and twice with dielectric-dependent PBE0, 6 runs (93 atoms): 245 to 669 s each on 16 vCPUs (AMD EPYC, Intel Xeon).", "melt and quench of the insulator on the channel with PET-MAD, 10 runs (228 atoms): 620 to 2,081 s each on 16 vCPUs (AMD EPYC, Intel Xeon).", "r²SCAN relaxation of the stack in our DFT code, 10 runs (228 atoms): 152 to 495 s each on 16 vCPUs (AMD EPYC, Intel Xeon)."]}